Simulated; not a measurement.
{"formula": "Sr2AuAl7", "space_group": "P-4m2", "property": "plasma frequency and Fermi velocity", "method": {"name": "r²SCAN", "program": "The DFT code and BoltzTraP2 26.3.1", "known_error": "In our tests on 28 metals, its plasma frequencies missed the measured ones by 13% in the median and were mostly too high, most of all in the magnets Fe and FeSn, at 1.7 and 2.6 times the measured."}, "notes": ["BoltzTraP2 interpolated the bands from 594 irreducible k-points. The sums over the Fermi surface are at 300 K, without spin–orbit coupling. The plasma frequency is Drude's, unscreened. All electrons are taken to have one mean free path λ, which isn't calculated. Correlations that make electrons heavier are left out."], "caution": "The crystal's structure or ground state is in some doubt; see the notes after the results.", "values": {"plasma_frequency_eV": 4.02, "rms_fermi_velocity_1e5_m_per_s": 7.55, "resistivity_times_mean_free_path_1e-16_ohm_m2": 24.6, "lowest_plasma_frequency_eV": 1.6, "highest_plasma_frequency_eV": 4.79, "resistivity_times_mean_free_path_along_best_axis_1e-16_ohm_m2": 17.8, "resistivity_times_mean_free_path_along_worst_axis_1e-16_ohm_m2": 103}, "structure": {"cell": {"a": 4.367, "c": 11.392}, "sites": [["Sr", "2g", 0, 0.5, 0.2461], ["Au", "1a", 0, 0, 0], ["Al", "1b", 0.5, 0.5, 0], ["Al", "1c", 0.5, 0.5, 0.5], ["Al", "1d", 0, 0, 0.5], ["Al", "2g", 0, 0.5, 0.6382], ["Al", "2g", 0, 0.5, 0.8705]], "relaxed_in": "r²SCAN", "starting_structure": "a calculated one from the Alexandria database"}, "ground_state": {"method": "r²SCAN", "program": "dft", "energy_above_hull_meV_per_atom": 44, "magnetic_order": "none"}, "notes_on_the_results": {"notes": ["The plasma frequency is 4.79 eV in the ab plane and 1.60 along c, with a root mean square of 4.02. On their own k-mesh, these sums have 0.24 states per eV and atom at the Fermi level.", "The resistivity times λ is 17.8 × 10⁻¹⁶ Ω m² in the ab plane and 103 along c, with a harmonic mean of 24.6.", "The remaining notes are on the crystal's structure and ground state.", "The crystal lies 44 meV per atom above another structure of this formula, one built by analogy with a form of La₂AuGa₇, in space group P4mm."]}, "run_times": {"this_property": ["r²SCAN single point with band energies (10 atoms, 196 k-points, bands at 45 k-points): 17 s on 4 vCPUs (Intel Xeon).", "r²SCAN single point with band energies, 6 runs (10 atoms, 196 k-points): from 5 s (bands at 105 k-points) to 14 s (bands at 594 k-points) on 16 vCPUs (AMD EPYC), summing to 65 s.", "BoltzTraP2, band interpolation and Boltzmann transport, 4 runs (10 atoms, 4 bands): from 4 s (45 irreducible k-points) to 6 s (594 irreducible k-points) on 4 vCPUs (AMD EPYC), summing to 20 s.", "Together these used 20 vCPU-minutes."]}}